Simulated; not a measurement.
{"title": "SiHCl₂* → SiHCl* + Cl*, at neighbouring atoms of two dimers in one row (Si–SiHCl₂ and Si–H) on Si(001)-2×1", "sort": "decomposition of an adsorbed fragment", "process": "epitaxy on Si from the vapour, or its doping, pretreatment or contamination", "equation": "SiHCl₂* → SiHCl* + Cl*", "surface": "Si(001)-2×1: rows of dimers, eight to a cell. It is clean but for the reacting site. The site is neighbouring atoms of two dimers in one row (Si and Si), of which the first bears SiHCl₂ and the second H. In the equation, * marks a group on the surface.", "series": [{"series": "decomposition of an adsorbed fragment, as the site changes (reaction: SiHCl₂* → SiHCl* + Cl*; crystal: Si; face: (001)-2×1; cover of the other sites: none; other atom's group: H)", "what_changes": "the site", "here": "at neighbouring atoms of two dimers in one row (Si–SiHCl₂ and Si–H)"}, {"series": "decomposition of an adsorbed fragment, as the reaction changes (crystal: Si; face: (001)-2×1; cover of the other sites: none; site: neighbouring atoms of two dimers in one row; other atom's group: H)", "what_changes": "the reaction", "here": "SiHCl₂* → SiHCl* + Cl*, at neighbouring atoms of two dimers in one row (Si–SiHCl₂ and Si–H)"}, {"series": "decomposition of an adsorbed fragment, as the crystal changes (reaction: SiHCl₂* → SiHCl* + Cl*; face: (001)-2×1; cover of the other sites: none; site: neighbouring atoms of two dimers in one row; other atom's group: H)", "what_changes": "the crystal", "here": "Si, at neighbouring atoms of two dimers in one row (Si–SiHCl₂ and Si–H)"}], "method": {"slab": "The slab has 7 atomic layers, and was built at the bulk's r²SCAN+rVV10 lattice constants. Its lowest two layers are held, as is the underside's ending of H. The top's reconstruction and cover were chosen, and weren't tested against others. For this record DFT relaxed all but the 64 held atoms of the slab's 149 (Si₁₁₃H₃₄Cl₂), in a periodic cell of 15.37 by 15.37 Å at 90° (2.36 nm²) that is 25 Å high.", "dft": "Plane-wave PAW DFT in our DFT code, with a cutoff of 510 eV (around which the plane waves fade out), the single k-point (0.25, 0.25), Gaussian smearing of 0.02 eV and a dipole correction. Structures were converged on r²SCAN+rVV10's own forces, to 0.03 eV/Å unless a doubt says otherwise, by our optimiser, in which a learned potential only chooses the next point. Each energy is then a single point with a search for lower electronic states, magnetic ones included. The values in HSE06-D3(BJ), rev-vdW-DF2 and RPBE are such single points on r²SCAN+rVV10's structures, and not those methods' own minima or saddles. RPBE has no dispersion term, so can put a state that dispersion binds, as it does a large adsorbed molecule, far too high.", "search": "Paths were searched with the potential PET-MAD (PET-MAD-S 1.6, learned from r²SCAN without spin), with D3(BJ) added. From 13 choices of reacting atoms it relaxed 97 poses with the bonds half made, tried to climb from 16 of them to saddles, and drove the bonds from 10 other starts, and found 5 paths, repeats included. The choices were of these sorts: the group's Cl moves to a surface Si atom that is bonded to its site, and its Si atom bonds to a surface Si atom that is bonded to its site; the group's Cl moves to a surface Si atom that is bonded to its site, and its Si atom bonds to a surface Si atom that is two bonds from its site; the group's Cl moves to a surface Si atom that is bonded to its site, and its Si atom bonds to a surface Si atom that is three or more bonds from its site; the group's Cl moves to a surface Si atom that is two bonds from its site, and its Si atom bonds to a surface Si atom that is bonded to its site; the group's Cl moves to a surface Si atom that is two bonds from its site, and its Si atom bonds to a surface Si atom that is three or more bonds from its site; the group's Cl moves to a surface Si atom that is three or more bonds from its site, and its Si atom bonds to a surface Si atom that is bonded to its site; the group's Cl moves to a surface Si atom that is three or more bonds from its site, and its Si atom bonds to a surface Si atom that is two bonds from its site; the group's Cl moves to a surface Si atom that is three or more bonds from its site, and its Si atom bonds to a surface Si atom that is three or more bonds from its site. 2 of the lowest paths were then tried in DFT. The record gives one that runs downhill from the gas if there is one, and otherwise the lowest, preferring those without side reactions. Each saddle has a negative curvature in DFT, and was followed down on both sides. A lower path, or another reaction altogether, may exist.", "zero_point_terms": "They are harmonic, from the vibrations of 10 atoms at and around the reacting bonds, with all the others held. Each is for r²SCAN+rVV10's own states, and needn't suit a method whose value is between others."}, "known_errors": ["This sort of step missed our check against measurements. Against a barrier that we estimated from the measured lifetime of SiH₃ on Si(001) and an assumed prefactor, with zero-point terms added and the lowest of our mechanisms, r²SCAN+rVV10 was 0.34 eV too low (36% of its size). On the same structures the error was 0.34 eV (37%) in HSE06-D3(BJ), 0.53 eV (56%) in rev-vdW-DF2, 0.40 eV (43%) in RPBE.", "In 94 random steps of this kind, a second search with two to four times the tries found a path more than 0.1 eV lower, or one with no barrier, in 6, where barriers averaged 1.0 eV. Six slower ones hadn't ended, and neither search can find a mechanism that wasn't among its routes.", "On our structures, mostly of non-metals, VASP's single points repeated 133 of r²SCAN+rVV10's barriers to 0.008 eV on average (1% of their mean size), and 159 reaction energies to 0.012 eV (1%). A finer k-mesh moved such values by under 0.01 eV on average (under 1%), and by 0.17 eV at most.", "Energies are electronic ones, extrapolated to no smearing, with no zero-point, thermal or entropy terms and no spin–orbit coupling. They hold for this slab and coverage, and the slab's size wasn't varied for this case."], "doubts": ["Some of these results are doubtful; see the notes after them."], "reacting_bonds": {"site_and_mechanism": "the group's Cl moves to a surface Si atom that is bonded to its site, and its Si atom bonds to a surface Si atom that is bonded to its site", "bonds_to_form": ["Cl148–Si12", "Si146–Si12"], "bonds_to_break": ["Si146–Cl148"], "bonds_free_to_break_or_stay": ["Si11–Si12"]}, "outcome": "One saddle was found on the path.", "values": [{"quantity": "barrier", "definition": "The energy of the saddle less that of the surface before the step.", "eV": {"r²SCAN+rVV10": 1.02, "HSE06-D3(BJ)": 1.05, "rev-vdW-DF2": 0.77, "RPBE": 0.84}, "agreement": "The slab's 3 methods with dispersion span 0.28 eV, or 27% of r²SCAN+rVV10's value.", "zero_point_term_to_add_eV": {"r²SCAN+rVV10": -0.03}}, {"quantity": "reverse barrier", "definition": "The energy of the saddle less that of the path's end.", "eV": {"r²SCAN+rVV10": 0.96, "HSE06-D3(BJ)": 1.0, "rev-vdW-DF2": 0.7, "RPBE": 0.62}, "agreement": "The slab's 3 methods with dispersion span 0.30 eV, or 31% of r²SCAN+rVV10's value.", "zero_point_term_to_add_eV": {"r²SCAN+rVV10": -0.02}}, {"quantity": "reaction energy", "definition": "The energy of the path's end less that of the surface before the step. It's negative where the step releases energy. The product is the minimum in which this path ends, and may not be the lowest.", "eV": {"r²SCAN+rVV10": 0.07, "HSE06-D3(BJ)": 0.05, "rev-vdW-DF2": 0.07, "RPBE": 0.22}, "agreement": "The slab's 3 methods with dispersion agree on the sign, and span 0.02 eV. RPBE, without dispersion, has the same sign as r²SCAN+rVV10.", "zero_point_term_to_add_eV": {"r²SCAN+rVV10": 0.0}}, {"quantity": "reaction energy to the lowest product found", "definition": "The same equation's energy, to the lowest product of a separate search over sites and conformers, which a learned potential proposed and DFT relaxed. No path to that product was calculated. This case's series take this value. Its route or site, before it relaxed: the group's Cl moves to a surface Si atom that is three or more bonds from its site, and its Si atom bonds to a surface Si atom that is two bonds from its site. In it Si7 is bonded to Si23, Si146, Si8 and Si19; Si8 is bonded to Cl147, Si24, Si20 and Si7; Si146 is bonded to H149, Cl148, Si11 and Si7; Cl147 is bonded to Si8.", "eV": {"r²SCAN+rVV10": -0.81, "HSE06-D3(BJ)": -0.75, "rev-vdW-DF2": -0.7, "RPBE": -0.78}, "agreement": "The slab's 3 methods with dispersion agree on the sign, and span 0.11 eV, or 14% of r²SCAN+rVV10's value. RPBE, without dispersion, has the same sign as r²SCAN+rVV10."}], "rate_constants": {"about": "log₁₀ of rates in s⁻¹ over one saddle at one site, by harmonic transition-state theory. Each takes its method's energies, and r²SCAN+rVV10's quantum vibrations of the atoms that the zero-point terms cover, with those under 50 cm⁻¹ raised to that. The spread is that of the methods with dispersion. It isn't the whole error, since tunnelling, other paths, anharmonic motion and the other atoms' entropy are left out. None is given where a barrier is too low for the theory, or from a molecule that the method binds by under 3kT. They haven't been checked against measurements, and aren't rates of growth or etching.", "tables": [{"of": "From the surface before the step over the saddle.", "rates": [{"celsius": 400, "log10_per_second": {"r²SCAN+rVV10": 5.3, "HSE06-D3(BJ)": 5.1, "rev-vdW-DF2": 7.2, "RPBE": 6.7}, "spread_in_decades": 2.1}, {"celsius": 600, "log10_per_second": {"r²SCAN+rVV10": 7.1, "HSE06-D3(BJ)": 6.9, "rev-vdW-DF2": 8.5, "RPBE": 8.1}, "spread_in_decades": 1.6}, {"celsius": 800, "log10_per_second": {"r²SCAN+rVV10": 8.2, "HSE06-D3(BJ)": 8.1, "rev-vdW-DF2": 9.3, "RPBE": 9.0}, "spread_in_decades": 1.2}, {"celsius": 1000, "log10_per_second": {"r²SCAN+rVV10": 8.9, "HSE06-D3(BJ)": 8.8, "rev-vdW-DF2": 9.9, "RPBE": 9.6}, "spread_in_decades": 1.1}]}, {"of": "Backwards from the path's end over the saddle.", "rates": [{"celsius": 400, "log10_per_second": {"r²SCAN+rVV10": 5.9, "HSE06-D3(BJ)": 5.6, "rev-vdW-DF2": 7.8, "RPBE": 8.4}, "spread_in_decades": 2.2}, {"celsius": 600, "log10_per_second": {"r²SCAN+rVV10": 7.5, "HSE06-D3(BJ)": 7.3, "rev-vdW-DF2": 9.0, "RPBE": 9.5}, "spread_in_decades": 1.7}, {"celsius": 800, "log10_per_second": {"r²SCAN+rVV10": 8.6, "HSE06-D3(BJ)": 8.4, "rev-vdW-DF2": 9.8, "RPBE": 10.2}, "spread_in_decades": 1.4}, {"celsius": 1000, "log10_per_second": {"r²SCAN+rVV10": 9.3, "HSE06-D3(BJ)": 9.1, "rev-vdW-DF2": 10.3, "RPBE": 10.6}, "spread_in_decades": 1.2}]}]}, "notes": ["Where two minima follow each other on the path, the saddle between them wasn't located. They can differ in conformation or in bonding.", "HSE06-D3(BJ)'s values are less sure, since the program warned of the surface before the step, the saddle and the path's end (dispersion reference change)."], "states": {"about": "All of these are r²SCAN+rVV10's, unless a key names another method. An atom's number is its place in the cell, and a bonded neighbour is any atom within about 1.3 times the sum of the covalent radii, which at a saddle can be a mere contact. Energies count from the surface before the step, with any arriving gas far away. An imaginary wavenumber is from DFT's curvature along a direction that the optimiser's model gave, so its size is a lower limit. Stiff vibrations are the harmonic ones above 1300 cm⁻¹, of the atoms around the reacting bonds alone. Bader's charges are left out where their basins were doubtful, and on a slab with covalent bonds between like atoms, where their signs can mislead. Löwdin's are on another scale, and are too positive by the electrons that their orbitals miss, as their mean shows. Atoms' moments are Hirshfeld's. A slab's gap and edges are those of the whole thin slab at its k-points, surface states and underside included, so they aren't the material's own. Those points omit Γ, so they can overstate even the slab's gap, and serve only to compare states. The dipole is the whole cell's, and is positive where its positive end is on top.", "in_order": [{"state": "the surface before the step", "is": "a minimum", "energy_eV": 0.0, "lengths_Å": {"Cl148–Si12": 4.77, "Si146–Si12": 3.98, "Si146–Cl148": 2.06, "Si11–Si12": 2.39}, "stiff_vibrations_per_cm": [2234], "bonded_neighbours_Å": {"Si11": "Si146 2.33, Si23 2.35, Si27 2.36, Si12 2.39", "Si12": "Si28 2.34, Si24 2.34, Si11 2.39", "Si146": "H149 1.48, Cl148 2.06, Cl147 2.07, Si11 2.33", "Cl148": "Si146 2.06"}, "loewdin_charges_e": {"Si11": 0.0, "Si12": 0.04, "Si146": 0.8, "Cl148": -0.22, "mean of all atoms": 0.04}, "moments_muB": {"cell": 0.0, "Si16": 0.56, "Si12": -0.56}, "gap_eV": {"r²SCAN+rVV10": 0.63, "HSE06-D3(BJ)": 1.0}, "band_edges_from_the_vacuum_eV": {"r²SCAN+rVV10": {"highest_filled": -5.28, "lowest_empty": -4.65}, "HSE06-D3(BJ)": {"highest_filled": -5.44, "lowest_empty": -4.45}}, "dipole_e_Å": -0.25}, {"state": "the path's start", "is": "a minimum", "energy_eV": 0.0, "lengths_Å": {"Cl148–Si12": 4.81, "Si146–Si12": 3.99, "Si146–Cl148": 2.06, "Si11–Si12": 2.39}}, {"state": "intermediate 1", "is": "a minimum", "energy_eV": 0.32, "lengths_Å": {"Cl148–Si12": 2.64, "Si146–Si12": 3.31, "Si146–Cl148": 2.14, "Si11–Si12": 2.38}}, {"state": "the saddle", "is": "a saddle", "energy_eV": 1.02, "lengths_Å": {"Cl148–Si12": 2.13, "Si146–Si12": 2.8, "Si146–Cl148": 2.99, "Si11–Si12": 2.75}, "angles_deg": {"Si146–Cl148–Si12": 64, "Si11–Si12–Cl148": 120, "Cl148–Si146–Si12": 43, "Si11–Si12–Si146": 47}, "imaginary_wavenumber_per_cm": 99, "stiff_vibrations_per_cm": [2248], "bonded_neighbours_Å": {"Si11": "Si146 2.20, Si23 2.33, Si27 2.35, Si12 2.75", "Si12": "Cl148 2.13, Si28 2.35, Si24 2.35, Si11 2.75, Si146 2.80", "Si146": "H149 1.48, Cl147 2.02, Si11 2.20, Si12 2.80", "Cl148": "Si12 2.13"}, "loewdin_charges_e": {"Si11": 0.06, "Si12": 0.35, "Si146": 0.68, "Cl148": -0.21, "mean of all atoms": 0.04}, "gap_eV": {"r²SCAN+rVV10": 0.5, "HSE06-D3(BJ)": 0.87}, "dipole_e_Å": -0.1}, {"state": "the path's end", "is": "a minimum", "energy_eV": 0.07, "lengths_Å": {"Cl148–Si12": 2.09, "Si146–Si12": 2.35, "Si146–Cl148": 3.53, "Si11–Si12": 3.7}, "stiff_vibrations_per_cm": [2181], "bonded_neighbours_Å": {"Si11": "Si146 2.31, Si23 2.33, Si27 2.33", "Si12": "Cl148 2.09, Si146 2.35, Si24 2.35, Si28 2.36", "Si146": "H149 1.49, Cl147 2.07, Si11 2.31, Si12 2.35", "Cl148": "Si12 2.09"}, "loewdin_charges_e": {"Si11": 0.0, "Si12": 0.34, "Si146": 0.5, "Cl148": -0.22, "mean of all atoms": 0.04}, "moments_muB": {"cell": 0.0, "Si16": 0.58, "Si11": -0.54}, "gap_eV": {"r²SCAN+rVV10": 0.61, "HSE06-D3(BJ)": 0.99}, "dipole_e_Å": -0.38}]}, "structures": {"about": "Positions in Å of the reacting groups and the atoms that hold them, with the vacuum along +z. The slab is periodic in its plane, so two bonded atoms may be printed a cell apart. The minima and saddles are r²SCAN+rVV10's.", "the path's start": "Si11 8.44 7.68 14.94; Si12 10.83 7.66 14.90; Si23 7.79 5.78 13.71; Si24 11.42 5.68 13.79; Si27 7.78 9.62 13.77; Si28 11.45 9.61 13.78; Si146 7.46 7.46 17.04; Cl147 5.48 8.06 16.91; Cl148 7.50 5.48 17.60; H149 8.05 8.23 18.15", "the saddle": "Si11 8.27 7.70 14.80; Si12 11.01 7.71 14.86; Si23 7.78 5.69 13.71; Si24 11.40 5.66 13.77; Si27 7.83 9.73 13.72; Si28 11.40 9.76 13.78; Si146 9.05 7.78 16.86; Cl147 9.16 6.17 18.07; Cl148 12.04 7.67 16.72; H149 9.41 9.04 17.55", "the path's end": "Si11 7.69 7.72 15.07; Si12 11.39 7.67 15.12; Si23 7.73 5.79 13.77; Si24 11.45 5.70 13.83; Si27 7.72 9.64 13.75; Si28 11.47 9.60 13.78; Si146 9.50 7.80 16.51; Cl147 9.50 6.25 17.87; Cl148 13.03 7.68 16.43; H149 9.54 9.08 17.27"}, "notes_on_the_results": {"doubts": ["The path was built on another form of the surface, to which the potential relaxed it. In DFT that lies 0.18 eV above the prepared one, whose place it takes as the reference.", "The search met a form of the surface 0.28 eV below the one that it began from, and energies count from the lower. A state that doesn't share that form may be too high by about as much.", "The program warned of the lowest product in HSE06-D3(BJ) (dispersion reference change)."]}, "run_times": ["relaxations with the learned potential PET-MAD and D3(BJ) (149 atoms): 79 s on 8 vCPUs (AMD EPYC).", "r²SCAN+rVV10 relaxation in our DFT code, with the learned potential PET-MAD choosing the steps, 18 runs (149 atoms): 78 to 1,444 s each on 16 vCPUs (AMD EPYC, Intel Xeon).", "r²SCAN+rVV10 single point in our DFT code, with a search for lower electronic states, 22 runs (149 atoms): 158 to 1,415 s each on 16 vCPUs (AMD EPYC, Intel Xeon, Intel Xeon 6975P-C).", "search for the step's paths with the learned potential PET-MAD and D3(BJ) (149 atoms): 2,992 s on 16 vCPUs (AMD EPYC).", "r²SCAN+rVV10 search for saddles and their ends in our DFT code, with the learned potential PET-MAD choosing the steps (149 atoms): 13,629 s on 16 vCPUs (Intel Xeon).", "rev-vdW-DF2 single point in our DFT code, with a search for lower electronic states, 2 runs (149 atoms): 128 to 131 s each on 16 vCPUs (AMD EPYC).", "RPBE single point in our DFT code, with a search for lower electronic states, 2 runs (149 atoms): 321 to 361 s each on 16 vCPUs (Intel Xeon).", "HSE06-D3(BJ) single point in our DFT code, with a search for lower electronic states, 2 runs (149 atoms): 26 to 29 s each on one H100.", "rev-vdW-DF2 single points on 2 structures in our DFT code, with a search for lower electronic states (149 atoms): 327 s on 16 vCPUs (Intel Xeon).", "RPBE single points on 2 structures in our DFT code, with a search for lower electronic states (149 atoms): 151 s on 16 vCPUs (AMD EPYC).", "HSE06-D3(BJ) single points on 2 structures in our DFT code, with a search for lower electronic states (149 atoms): 48 s on one H100.", "r²SCAN+rVV10 force constants by finite differences in our DFT code, 3 runs (149 atoms): 1,933 to 3,680 s each on 16 vCPUs (AMD EPYC, Intel Xeon).", "search for the lowest product with the learned potential PET-MAD and D3(BJ) (149 atoms): 707 s on 16 vCPUs (AMD EPYC)."]}